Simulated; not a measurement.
{"formula": "Ba5Ta4O15", "space_group": "P-3m1", "property": "point defect", "of": {"defect": "C on O's site", "site": ["O", "3e", 0.5, 0, 0]}, "method": {"name": "r²SCAN supercell at one k-point, searched from several starting structures in PBEsol, relaxed in VASP, given its energies by single points in our DFT code, corrected for its size, and set against HSE06's band edges", "program": "VASP 6.6.1 for the supercells' structures, with our DFT code for their energies, our DFT code for the band edges and the permittivity, and pydefect 0.10.1 for the correction", "known_error": "Twenty-four acceptors' levels were 0.26 eV from measured ones on average, and mostly too deep; formation energies were 0.5 eV off for Schottky and Frenkel pairs, nearly all in halides, and a like calculation of neutral oxygen vacancies was 0.8 eV off. All those tests but the oxygen vacancies' had VASP's energies for the supercells, and not our DFT code's. The cells weren't relaxed again in our DFT code, which would usually change the energies only slightly. A capture's relaxation and emission peak are more sensitive to that."}, "notes": ["The remaining notes are on the crystal's structure and ground state.", "In a wide-gap oxide of Ti, V, Nb, Ta, Mo or W, the gap in r²SCAN is typically 0 to 15% below the measured edge of absorption, by our tests.", "With spin–orbit coupling a gap in r²SCAN is usually too narrow, so it needn't be nearer the real one than the gap without."], "values": {"host_band_gap_eV": 4.53, "stable_charges": [4, 2, 0, -1, -2], "further_charges_may_be_stable": true, "transition_levels": [{"charges": "+4/+2", "above_valence_band_eV": 2.14, "below_conduction_band_eV": 2.38}, {"charges": "+2/0", "above_valence_band_eV": 2.22, "below_conduction_band_eV": 2.31}, {"charges": "0/-1", "above_valence_band_eV": 2.67, "below_conduction_band_eV": 1.86}, {"charges": "-1/-2", "above_valence_band_eV": 2.67, "below_conduction_band_eV": 1.86}], "formation_energy_with_fermi_level_at_valence_band_top_eV": {"+4": -4.85, "+3": -2.35, "+2": -0.56, "+1": 1.74, "0": 3.88, "-1": 6.54, "-2": 9.21}, "formation_energy_with_fermi_level_in_mid_gap_eV": 3.88, "growth_for_these_energies": {"favours_the_defect": "most", "chemical_potentials_from_elements_at_0_K_eV": {"C": 0.0, "O": -4.51}, "in_equilibrium_with": ["elemental C", "solid Ba₄Ta₂O₉ from the Materials Project", "solid TaC from the Materials Project"]}, "unpaired_electrons": {"+4": 0, "+2": 0, "0": 2, "-1": 1, "-2": 0}}, "structure": {"cell": {"a": 5.8, "c": 11.85}, "sites": [["Ba", "1a", 0, 0, 0], ["Ba", "2d", "1/3", "2/3", 0.2114], ["Ba", "2d", "1/3", "2/3", 0.5681], ["Ta", "2c", 0, 0, 0.3137], ["Ta", "2d", "1/3", "2/3", 0.8962], ["O", "3e", 0.5, 0, 0], ["O", "6i", 0.1633, 0.8367, 0.3859], ["O", "6i", 0.1689, 0.8311, 0.8093]], "relaxed_in": "r²SCAN", "starting_structure": "a measured one from the Crystallography Open Database"}, "ground_state": {"method": "r²SCAN", "program": "our DFT code", "energy_above_hull_meV_per_atom": 0, "magnetic_order": "none"}, "notes_on_the_results": {"notes": ["Charges from +4 to −2 were calculated, in a supercell of 72 atoms whose images lie 10.0 Å apart. There, at one mean-value k-point, away from Γ, VASP relaxed 23 defect structures with PBEsol, and then, with r²SCAN, the best at each charge that the defect held. A relaxation stops, often at its first step in the second functional, once it is predicted to gain under 4 meV more in the first or 8 meV in the second, and that gain is counted. One that runs out of steps may have up to 50 meV left. The size correction (after Kumagai and Oba) uses a static permittivity of 19 to 49 by axis. Of three sites it is on the one that is lowest at a charge of −2, by 0.20 and 2.35 eV in PBEsol. Its other charges were started only there, and on another site its levels may differ.", "Aligned by the mean electrostatic potential, HSE06's valence-band top lies 0.70 eV below r²SCAN's, and its conduction-band bottom 0.24 eV above r²SCAN's, whose gap is 3.58 eV with the supercell's settings. These values leave out spin–orbit coupling, which narrows the ground state's gap by 0.11 eV. Unless it is said below, a deep level stays put while those edges move, so its depth changes by that edge's shift.", "The formation energies and levels are from single points in our DFT code with r²SCAN, at the same k-point, on the structures that VASP relaxed: the perfect cell's and the defect's at charges of +4, +3, +2, +1, 0, −1 and −2, and also as the trapped hole distorts it. The elements' energies are our DFT code's too, as the chemical potentials are. The structures, the spins, the orbitals that decide which states count and the relaxation that follows a capture are VASP's. So are r²SCAN's own gap and band edges above, and the energy by which the perfect crystal traps a carrier, which therefore compares only roughly with the energies here.", "The level (+4/+2) takes more than one electron at once (negative U), and there the charge +3 lies 0.35 eV higher. The level (+2/0) takes more than one electron at once, but there the charge +1 lies 0.09 eV higher, so near that a negative U isn't shown.", "At a charge of −2, it has 2 Ta at 1.98 Å and 2 Ba at 2.89 Å, where O had 2 Ta at 2.08 Å and 2 Ba at 2.90 Å. At a charge of −1, with one unpaired electron and 57% of the atoms' spin on one C, it has 2 Ta at 2.09 Å and 2 Ba at 2.90 Å, where O had 2 Ta at 2.08 Å and 2 Ba at 2.90 Å. At a charge of 0, with two unpaired electrons and 59% of the atoms' spin on one C, it has 2 Ta at 2.17 Å and 4 Ba at 2.92 to 3.03 Å, where O had 2 Ta at 2.08 Å and 4 Ba at 2.90 to 3.01 Å. At a charge of +2, it has 1 O at 1.30 Å, 2 Ta at 2.22 to 2.27 Å and 2 Ba at 3.01 to 3.05 Å, where O had 2 Ta at 2.08 Å and 2 Ba at 2.90 Å, and one O atom has moved 1.4 Å towards the defect's site. At a charge of +4, it has 2 O at 1.30 Å, 1 Ta at 2.14 Å and 1 Ba at 2.78 Å, where O had 2 Ta at 2.08 Å and 2 Ba at 2.90 Å (of which 1 Ba is now 3.75 Å away and 1 Ta is now 2.99 Å away), and lies 1.1 Å off the site, and one O atom has moved 1.4 Å towards the defect's site.", "O₂ is taken as no richer than at 1000 K and 1 bar, and all else is at 0 K. With the Fermi level less than 1.21 eV above the valence-band top its energy is below zero, so it would form until it had pushed the Fermi level back.", "The charge −1 is stable by only 0.01 eV, which is within this method's error, so it may not be stable at all. No charge more positive than +4 was calculated, though it may reach one, so a level may be missing, and the formation energy too high. Each charge's spin was chosen in PBEsol, at a k-point that splits degenerate levels, so a higher one may be the true one. Only the nearest neighbours are listed, so longer bonds may be left out. In such a compound of Ta, HSE06's gap may be too wide as well as too narrow, and the levels' depths err with it. The edges' error also passes into the formation energies of charged states, and of those with a shallow or localised carrier.", "With two or more holes, this defect may have a lower structure than the search found, since the atoms around it can then bond or move in more ways than were tried. So the values that this is likeliest to change aren't given, and the others are for the structures that were found."]}, "run_times": {"this_property": ["Our DFT code, HSE06 single point with band energies (24 atoms, 36 k-points, bands at 1 k-point): 71 s on 16 vCPUs (AMD EPYC).", "Our DFT code, r²SCAN single point with band energies, 2 runs (24 atoms, 75 k-points): 15 s (bands at 4 k-points) and 20 s (bands at 13 k-points) on 4 vCPUs.", "Our DFT code, r²SCAN DFPT Γ-point phonons, permittivity and Born charges with their ground state (24 atoms, 36 k-points, further k-points of its own for the field's response): 56 s on 16 vCPUs (AMD EPYC).", "pydefect, finite-size charge corrections, 35 runs: 1 to 5 s each on 4 vCPUs, summing to 1.9 min.", "Our DFT code, r²SCAN single point, 9 runs (72 atoms, 1 k-point): from 18 s to 2.7 min (spin-polarised, charged cell) on 4 vCPUs (Intel Xeon), summing to 12 min.", "Its runs, timed or not, include those on the perfect crystal, and any on an element, but not those behind its hull of competing phases."]}}